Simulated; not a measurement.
{"step": "Ta(N(CH3)2)3N* → Ta(N(CH3)2)2N* + N(CH3)2*", "face": "ε-TaN(10-11)", "about": "Part of a network of reactions for the thermal atomic layer deposition of TaN on itself. The slab was cut from the crystal at rev-vdW-DF2's lattice (a = 5.210, c = 2.913 Å), and is 9.2 Å thick, with its lowest 58% of atoms held and N outermost. In rev-vdW-DF2 it had the lowest surface energy of 12 endings with the film's own formula, of 4 low-index faces that aren't polar, each in its smallest cell. In rev-vdW-DF2's tests of this slab with Cl, CO and an adatom, a finer k-mesh than the energies' moved an energy of adsorption by up to 0.02 eV (0.7%), a wider cell (where the site was the same) by 0.006 eV (0.3%), and more held layers by 0.03 eV (1.1%), where the percentages are of those energies' mean size. Vibrations are taken on a rigid slab, so by the reduced mass the stretch of a bond to one of its N, other than H's, can be a quarter or more too low. The film is taken to be this form of the crystal, though it may grow in another, or be amorphous.", "method": "Plane-wave PAW DFT in our DFT code. rev-vdW-DF2 made the structures and vibrations, from starts that learned potentials proposed, and r²SCAN+rVV10, optB88-vdW and RPBE are single points on those structures. optB88-vdW is close kin to rev-vdW-DF2, so their agreement shows little, and RPBE has no dispersion, so it binds large fragments too weakly. A star marks what is adsorbed. Each fragment is alone in its cell on a clean face, where a film that grows is crowded and rough. Energies are electronic, with no zero-point energy unless they say so. The slab is Ta84N84, with its lowest 98 atoms held, in a cell of 1.96 nm² by 27.5 Å, with a dipole correction. Its k-mesh is 2×2 shifted for structures and 2×2 shifted for energies, which are extrapolated from a Gaussian smearing of 0.2 eV. Each energy had a search for lower electronic states. rev-vdW-DF2's also tested for a magnet, and the other methods have spin only where it found one. Wavenumbers are with the slab held still, so by the reduced mass the stretch of a bond to one of its atoms is too low, by up to about half where that atom is much the lighter. Reactants and products are each at their lowest found, and apart, from runs that aren't among those timed here. Atoms count as bonded within 1.22 times the sum of their covalent radii plus 0.1 Å, and hollows of different stacking aren't told apart.", "search": "The learned potential PET-MAD began 18 scans and 40 guesses with the bonds half made, and refined the lowest, which it also tried at 24 other places. Another learned potential climbed from 32 copies of the lowest tops. DFT tried 3 of the lowest paths, and a lower one may exist. Moves between sites and conformers are taken to be faster than the step. One calculator jumped between all these structures, which is the likely cause of any warning on its trajectory's energy.", "known_errors": ["Against 15 barriers of small molecules on Ru, Rh, Ir and NiAl, derived from measurements (three are those of functionals that match molecular beams, one of them RPBE), the mean absolute error was 0.41 eV (46% of the mean size) in rev-vdW-DF2, 0.50 (55%) in r²SCAN+rVV10, 0.35 (39%) in optB88-vdW and 0.16 (18%) in RPBE. On average rev-vdW-DF2 put the 7 from the gas 0.56 eV (77%) too low, the 5 splittings on the surface 0.29 eV (31%) too low and the 3 recombinations 0.28 eV (22%) too high. In rev-vdW-DF2, 29 differences between them of over 0.2 eV (0.87 on average) were 58% off, and 86% had the right sign. So rev-vdW-DF2 missed our pass mark (0.2 eV and 25%, with differences under 50% off and 85% right in sign). RPBE met it. Trends between faces are barely tested. No measured case had a halogen, a precursor or a large ligand, or was on Mo or a silicide.", "In all 26 whole reactions that were checked against tabulated enthalpies (of metal halides, carbonyls and RuO₄), all four methods put the way from the gaseous precursor to the film too far uphill, by a mean 1.6 to 1.9 eV a molecule (47% to 57% of the mean size). Their spread doesn't show this error, and how it's shared among the steps is unknown.", "A random 162 steps were searched again on PET-MAD alone, about three times as hard and from another seed. In rev-vdW-DF2 its top was over 0.1 eV lower (about 14% of a typical barrier) in 24, and that much higher in 11. Only 10 of the lower ones were converged saddles that lead to the products, and those were at most 0.5 eV lower.", "As a test of the program alone, VASP made r²SCAN+rVV10 single points on the same structures for 1099 steps of smaller fragments without spin. Its barriers differed from our DFT code's by a mean 0.004 eV (0.6% of their mean size), and by at most 0.03."], "outcome": "The top is a saddle that was converged on DFT's forces, with a negative curvature along its mode. DFT relaxations from its two sides gave the structures before and after it. Those could stop at 0.05 eV/Å, so either may be a shelf and no true minimum.", "top_above_the_reactants_eV": {"rev-vdW-DF2": 0.27, "r²SCAN+rVV10": 0.29, "optB88-vdW": 0.26, "RPBE": 0.26, "range": "0.03 eV, 11% of their mean size (0.03 eV without RPBE)"}, "reaction_energy_eV": {"rev-vdW-DF2": -1.04, "r²SCAN+rVV10": -1.12, "optB88-vdW": -1.05, "RPBE": -1.08, "range": "0.08 eV, 7% of their mean size (0.08 eV without RPBE)", "signs": "agree"}, "rates": {"about": "By transition-state theory, at kT/h over the highest in free energy of the top and the two sides, with no tunnelling, diffusion or count of equivalent paths. Where two fragments meet, a constant is per site, and is to be multiplied by both coverages. The adsorbate's atoms vibrate harmonically on a rigid slab, with imaginary modes and those under 50 cm⁻¹ raised to that, which understates the entropy of what is loosely bound.", "°C": [200, 300, 400], "forward": {"rev-vdW-DF2_zero_point_change_to_the_top_eV": 0.03, "rev-vdW-DF2_prefactor_over_the_top_at_300_°C_per_s": "6.3e+11", "log10_rate_constant_per_s": {"rev-vdW-DF2": [8.6, 9.1, 9.5], "r²SCAN+rVV10": [8.3, 8.9, 9.4], "optB88-vdW": [8.7, 9.2, 9.6], "RPBE": [8.7, 9.3, 9.6], "range": [0.4, 0.4, 0.2], "range_without_RPBE": [0.4, 0.3, 0.2]}}, "backward": {"rev-vdW-DF2_zero_point_change_to_the_top_eV": -0.01, "rev-vdW-DF2_prefactor_over_the_top_at_300_°C_per_s": "8.8e+11", "log10_rate_constant_per_s": {"rev-vdW-DF2": [-1.9, 0.5, 2.2], "r²SCAN+rVV10": [-3.1, -0.4, 1.4], "optB88-vdW": [-1.9, 0.5, 2.2], "RPBE": [-2.2, 0.2, 2.0], "range": [1.2, 0.9, 0.8], "range_without_RPBE": [1.2, 0.9, 0.8]}}}, "in_rev-vdW-DF2": {"apart": {"Ta(N(CH3)2)3N*": "Ta to 1 N and 2 Ta; H to 1 Ta; N to 1 Ta; N to 2 Ta", "Ta(N(CH3)2)2N*": "Ta to 1 N and 4 Ta; N to 1 Ta; N to 2 Ta", "N(CH3)2*": "N to 1 Ta"}, "along_the_path": {"before": {"eV_against_the_top_on_the_structures_mesh": -0.14, "parting_Ta1–N15_Å": 2.39, "bonded": "Ta to 1 N and 2 Ta; N to 1 Ta (×2); N to 2 Ta"}, "top": {"eV_against_the_top_on_the_structures_mesh": 0.0, "parting_Ta1–N15_Å": 3.06, "bonded": "Ta to 1 N and 2 Ta; N to 1 Ta (×2); N to 2 Ta"}, "after": {"eV_against_the_top_on_the_structures_mesh": -0.27, "parting_Ta1–N15_Å": 4.12, "bonded": "Ta to 1 N and 2 Ta; N to 1 Ta (×2); N to 2 Ta"}}, "at_the_top": {"bonds_to_the_slab_Å": {"Ta1–N(s)": [1.99], "Ta1–Ta(s)": [2.93, 3.25], "N15–Ta(s)": [2.15], "N24–Ta(s)": [2.29], "N29–Ta(s)": [2.13, 2.24]}, "own_bonds_Å": {"Ta1–N6": 2.01, "C2–N6": 1.46, "N6–C7": 1.45, "C11–N15": 1.48, "N15–C16": 1.48, "Ta1–N24": 2.15, "C20–N24": 1.49, "N24–C25": 1.48, "Ta1–N29": 1.86}, "bader_charge_e": -0.75, "bader_charges_e": {"Ta1": 2.3, "C2": 0.33, "N6": -1.16, "C7": 0.34, "C11": 0.29, "N15": -1.13, "C16": 0.29, "C20": 0.26, "N24": -1.17, "C25": 0.31, "N29": -1.44}, "work_function_eV": {"clean": 4.27, "with_it": 3.4}, "d_band_centre_of_the_bonded_atoms_when_clean_eV": 0.86, "largest_move_of_a_slab_atom_Å": 0.19, "wavenumbers_cm-1": "72i 61 68 68 83 93 117 131 148 154 166 182 204 216 220 224 239 246 264 271 276 283 292 297 307 311 347 409 449 482 485 528 810 872 879 943 1012 1013 1043 1062 1065 1068 1083 1090 1107 1118 1129 1132 1180 1195 1241 1375 1379 1391 1398 1402 1402 1411 1417 1420 1424 1426 1430 1434 1435 1444 1445 1453 1463 2857 2866 2872 2880 2887 2893 2907 2908 2919 2929 2941 2951 2958 2972 2979 2990 2994 3012", "structure_Å": "Ta1 0.00 0.00 1.60; C2 -1.28 0.97 4.17; H3 -1.68 0.30 4.95; H4 -2.06 1.11 3.40; H5 -1.08 1.95 4.64; N6 -0.07 0.41 3.57; C7 0.97 0.23 4.57; H8 1.23 1.19 5.06; H9 1.89 -0.18 4.12; H10 0.64 -0.47 5.37; C11 3.09 2.22 2.43; H12 2.78 1.91 3.44; H13 3.78 1.47 2.01; H14 3.66 3.16 2.55; N15 1.92 2.39 1.55; C16 0.96 3.27 2.24; H17 1.34 4.31 2.33; H18 0.00 3.33 1.68; H19 0.73 2.90 3.25; C20 0.95 -2.65 2.55; H21 0.76 -2.40 3.61; H22 1.03 -3.75 2.46; H23 1.92 -2.23 2.24; N24 -0.15 -2.15 1.69; C25 -1.43 -2.71 2.18; H26 -2.28 -2.24 1.66; H27 -1.54 -2.50 3.26; H28 -1.47 -3.80 2.01; N29 -1.52 0.55 0.67; Ta(s) -0.44 0.31 -1.28; Ta(s) 0.46 -2.43 -0.50; N(s) 1.14 -0.47 0.04; Ta(s) 2.46 3.13 -0.40; Ta(s) -3.14 1.29 -0.48"}}, "notes": ["Whatever has over nine atoms other than H is in a wider cell than the rest. Each energy is taken against its own cell's clean slab."], "run_times": ["a search for a fragment's poses with the learned potential PET-MAD (197 atoms): 2,146 s on 16 vCPUs (AMD EPYC).", "a search for a step's saddles with the learned potential PET-MAD (197 atoms): 2,812 s on 16 vCPUs (AMD EPYC).", "rev-vdW-DF2 search for a saddle and its ends in our DFT code, with the learned potential PET-MAD choosing the steps (197 atoms): 13,152 s on 16 vCPUs (Intel Xeon).", "rev-vdW-DF2 relaxation of a slab in our DFT code (168 atoms): 202 s on 16 vCPUs (Intel Xeon).", "a run of our DFT code that needed more memory, 2 runs (168 to 197 atoms): 312 to 498 s each on 16 vCPUs (AMD EPYC).", "rev-vdW-DF2 single point on a slab in our DFT code, with a search for lower electronic states, 2 runs (168 to 197 atoms): 890 to 1,019 s each on 32 vCPUs (AMD EPYC, Intel Xeon).", "r²SCAN+rVV10 single point on a slab in our DFT code, with a search for lower electronic states, 2 runs (168 to 197 atoms): 739 to 1,000 s each on 16 vCPUs (AMD EPYC, Intel Xeon).", "optB88-vdW single point on a slab in our DFT code, with a search for lower electronic states, 2 runs (168 to 197 atoms): 226 to 496 s each on 16 vCPUs (AMD EPYC, Intel Xeon).", "RPBE single point on a slab in our DFT code, with a search for lower electronic states, 2 runs (168 to 197 atoms): 156 to 431 s each on 16 vCPUs (AMD EPYC, Intel Xeon).", "rev-vdW-DF2 single point on a slab in our DFT code, with a search for lower electronic states (168 atoms): 192 s on 16 vCPUs (AMD EPYC).", "searches for saddles and their ends with a learned potential, and not DFT (197 atoms): 34 s on one shared H100.", "rev-vdW-DF2 force constants of an adsorbate by finite differences in our DFT code, 5 runs (197 atoms): 3,448 to 7,587 s each on 16 vCPUs (AMD EPYC, Intel Xeon)."]}